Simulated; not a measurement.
{"formula": "Mg2Ag7", "space_group": "Cmcm", "property": "relaxed structure and formation energy", "method": {"name": "r²SCAN", "program": "dft", "known_error": "On alloys and other crystals with few anions or none in our tests, it missed measured formation enthalpies by 0.05 eV per atom and volumes by 1.5% on average. Its competing phases and elements may have used any of our builds. Put on one zero, their energies agreed within 0.13 meV per atom in nine of ten, but about one magnetic run in fifty ended in another state."}, "notes": ["A learned potential took the relaxation's first steps, and DFT finished it. No distortion of lower symmetry was looked for, except any that an order of spins or orbitals brings, so the crystal may be unstable against one.", "The hull is built from a list of measured and predicted phases of these elements, in the same method. Most of those were relaxed by a learned potential and then loosely by DFT, which in a few left the potential's cell as it was.", "In our tests the cohesive energies of 22 transition metals missed by 0.4 eV per atom on average, and a compound carries its elements' errors in proportion.", "The states at the Fermi level are averaged over about 0.1 eV.", "A label such as Ag1 counts that element's sites, in the structure's order.", "The formation energy is relative to hcp Mg and fcc Ag.", "Our list of phases has no other structure of this formula, so none was compared."], "structure": {"cell": {"a": 8.785, "b": 5.024, "c": 14.262}, "sites": [["Mg", "8f", 0, 0.1862, 0.088], ["Ag", "4c", 0, 0.5196, 0.25], ["Ag", "8g", 0.1684, 0.0139, 0.25], ["Ag", "16h", 0.1653, 0.3181, 0.5819]], "relaxed_in": "r²SCAN", "before_relaxation": {"source": "a guess, made by putting other elements into another crystal's structure, and relaxing or resizing it with learned potentials", "space_group": "Cmcm", "cell": {"a": 8.807, "b": 5.021, "c": 14.342}, "sites": [["Mg", "8f", 0, 0.1925, 0.0883], ["Ag", "4c", 0, 0.5269, 0.25], ["Ag", "8g", 0.1681, 0.0214, 0.25], ["Ag", "16h", 0.165, 0.3117, 0.5817]]}}, "values": {"formation_energy_eV_per_atom": -0.102, "energy_above_hull_meV_per_atom": 14, "cohesive_energy_eV_per_atom": 2.71, "band_gap_eV": 0.0, "states_at_fermi_level_per_eV_per_atom": 0.25, "unenhanced_sommerfeld_coefficient_mJ_per_K2_per_mol_of_atoms": 0.58, "density_g_per_cm3": 8.48, "volume_Å3_per_atom": 17.48, "magnetic_order": "none", "dimensions_of_bonding": 3, "is_polar": false, "nearest_neighbours_Å": {"Ag–Ag": 2.85, "Mg–Ag": 2.85}, "neighbours": {"Mg": "11 Ag at 2.85 to 2.94 Å and 1 Mg at 3.13 Å [cuboctahedron]", "Ag1": "2 Mg at 2.85 Å and 10 Ag at 2.89 to 2.94 Å [anticuboctahedron]", "Ag2": "2 Mg at 2.88 Å and 10 Ag at 2.89 to 2.96 Å [anticuboctahedron]", "Ag3": "8 Ag at 2.85 to 2.97 Å and 4 Mg at 2.88 to 2.94 Å [cuboctahedron]"}, "lowest_mixture_of_other_formulas": [{"formula": "MgAg3", "space_group": "Cmcm", "share_of_atoms": 0.556, "formation_energy_eV_per_atom": -0.13, "structure_is_by_analogy": true}, {"formula": "Mg3Ag13", "space_group": "P4mm", "share_of_atoms": 0.444, "formation_energy_eV_per_atom": -0.098, "structure_is_by_analogy": true}], "energy_above_that_mixture_meV_per_atom": 14}, "notes_on_the_results": {"notes": ["The relaxed crystal is itself among the listed phases, one built by analogy with a form of Ca₂Ag₇.", "No lower state came from starting with parallel spins."]}, "run_times": {"relaxation_and_ground_state": ["The learned potential PET-MAD, first guess at the structure, which DFT may not use (18 atoms): 10 s on 4 vCPUs (AMD EPYC).", "r²SCAN single point, 2 runs (18 atoms): 34 s (30 k-points, spin-polarised) and 51 s (147 k-points, light settings) on 4 vCPUs (Intel Xeon).", "r²SCAN single point, 3 runs (18 atoms): from 18 s to 22 s (both of those: 147 k-points, spin-polarised, light settings) on 16 vCPUs (Intel Xeon), summing to 60 s.", "r²SCAN relaxation, 2 runs (18 atoms, 5 steps): 20 s (300 k-points) and 25 s (120 k-points) on 16 vCPUs.", "r²SCAN single point with band energies (18 atoms, 192 k-points, bands at 154 k-points): 38 s on 16 vCPUs (Intel Xeon).", "Together these used 44 vCPU-minutes."]}}